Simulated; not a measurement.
{"material": "amorphous In₅₉Sn₃₁Zn₁₀ oxide", "nominal_atomic_percent": {"In": 22.65, "O": 61.61, "Sn": 11.9, "Zn": 3.84}, "how_its_cells_were_made": "The learned potential PET-MAD-S 1.6 cooled 6 melts of about 100 atoms (starting temperature 3500 to 3900 K) at 77 to 260 K/ps, with its pressure corrected to DFT's, to 45% of their starting temperature, and then to 300 K in a few ps. VASP, in r²SCAN+rVV10 without spin, then relaxed each glass's atoms and volume at 0 K. Springs kept the hot anions from pairing. So fast a quench leaves more disorder than a real glass has, and the composition may really crystallise or unmix.", "cell": "Number 5 of 6. One cell's values scatter about the glass's.", "atoms_in_the_cell": {"In": 22, "O": 61, "Sn": 12, "Zn": 4}, "structure": {"method": "A learned potential's quench, last relaxed in r²SCAN+rVV10 by our DFT code.", "cubic_cell_side_angstrom": 10.897, "positions_angstrom": {"In": [[8.25, 8.44, 5.05], [10.21, 8.98, 7.9], [10.2, 2.93, 0.48], [7.63, 10.47, 10.22], [4.68, 5.16, 2.16], [4.66, 0.13, 1.59], [3.06, 8.02, 1.38], [7.07, 7.45, 1.53], [1.74, 6.28, 8.76], [1.77, 1.86, 2.37], [10.2, 0.54, 5.19], [8.54, 3.59, 3.18], [4.43, 0.44, 9.42], [1.02, 3.49, 5.81], [5.15, 9.22, 4.47], [6.62, 2.87, 10.82], [8.28, 6.61, 8.84], [2.17, 9.27, 6.1], [8.12, 10.65, 2.65], [7.2, 10.33, 7.34], [1.13, 1.12, 8.12], [5.09, 7.08, 7.22]], "O": [[3.37, 1.32, 0.21], [0.51, 10.5, 6.77], [9.71, 7.23, 4.36], [4.88, 6.86, 0.78], [3.7, 9.53, 10.77], [4.48, 5.47, 4.21], [5.64, 9.84, 8.59], [8.33, 9.02, 8.84], [8.97, 0.15, 0.8], [7.2, 8.82, 3.26], [6.47, 3.46, 3.78], [2.19, 3.69, 1.31], [1.53, 8.02, 4.51], [2.31, 2.18, 6.67], [6.9, 3.57, 8.87], [9.06, 4.76, 7.68], [6.47, 7.37, 5.53], [2.73, 6.2, 2.5], [1.34, 8.16, 7.73], [4.92, 4.01, 0.41], [0.3, 5.06, 4.69], [3.59, 10.49, 5.33], [7.87, 0.92, 8.57], [1.44, 2.72, 9.36], [9.85, 8.48, 1.23], [4.3, 9.18, 2.61], [5.56, 5.04, 6.65], [6.19, 6.76, 8.97], [8.55, 1.5, 4.05], [8.21, 3.15, 1.15], [0.14, 6.4, 2.14], [9.93, 9.96, 3.58], [0.48, 1.22, 0.95], [6.74, 5.8, 2.72], [8.37, 4.87, 4.93], [3.88, 7.93, 5.78], [1.12, 1.1, 4.29], [8.34, 6.43, 0.12], [0.45, 10.07, 9.69], [8.95, 9.99, 6.25], [2.23, 3.48, 4.02], [1.36, 9.35, 1.91], [3.67, 7.57, 8.77], [2.79, 10.64, 8.29], [0.77, 5.12, 7.28], [6.55, 9.13, 0.49], [1.65, 7.49, 10.64], [3.64, 1.33, 3.02], [6.43, 10.6, 5.43], [3.22, 4.95, 9.41], [4.38, 2.44, 8.79], [0.04, 4.84, 10.66], [4.81, 2.22, 5.66], [10.37, 7.08, 9.19], [9.81, 2.56, 9.39], [7.17, 2.45, 6.44], [6.26, 0.66, 2.86], [9.04, 7.35, 6.9], [10.56, 3.48, 2.52], [10.25, 2.25, 6.63], [6.02, 0.88, 10.87]], "Sn": [[10.37, 6.71, 0.26], [6.51, 1.63, 4.63], [9.85, 5.79, 5.97], [0.06, 8.23, 3.15], [1.21, 4.81, 2.79], [10.83, 10.23, 0.74], [3.07, 1.46, 4.95], [6.4, 5.37, 4.72], [8.58, 2.73, 7.86], [3.07, 3.2, 10.41], [5.49, 3.2, 7.36], [2.28, 9.05, 9.38]], "Zn": [[3.07, 6.79, 4.4], [4.83, 5.77, 10.04], [0.01, 4.12, 8.83], [5.35, 8.41, 10.0]]}}, "density": {"method": "The volume that VASP's r²SCAN+rVV10 gave after the learned potential's quench.", "known_error": "It was 4% from the measured density (root mean square) in 45 oxide glasses and dense films.", "g_per_cm3": 6.66}, "thermal_conductivity": {"method": "Calculated by the harmonic theory of Allen and Feldman, in r²SCAN+rVV10 without spin, by our plane-wave PAW DFT code. That relaxed the cell's atoms again at its volume, to 0.003 eV/Å, and found its force constants by perturbation theory, at 500 eV and Γ. They were interpolated to 4×4×4 wavevectors, with the long-ranged forces of the Born charges. A mode's diffusivity sums its couplings to the others by the heat flux, and we gave that sum's delta function a Gaussian's standard deviation of 1 meV, which is four spacings of the lower half of the modes. The modes have Bose–Einstein statistics, and the structure is frozen at every temperature. Anharmonicity, the long free paths of sound waves, any electrons' heat and a film's interfaces are left out.", "known_error": "It usually reads low, and it failed its check on films. For about 55 bulk oxide glasses at room temperature, it gave a median 0.8 of the measured value, and 0.65 to 1.1 for eight in ten. About a quarter of those were measured as diffusivities, which we multiplied by our own heat capacities. For 19 oxide and nitride films the median was 0.8 too, but that range was 0.5 to 1.6, and it predicted the changes between one laboratory's films no better than assuming none. In–Zn and In–Ga–Zn oxides read 0.45 to 0.75, and no oxide of Hf or Zr could be checked. Other temperatures are nearly unchecked, and the cold values can be much lower still, as Si₃N₄'s was at 100 K.", "cautions": ["Some of these results are doubtful; see the notes after them."], "at_300_k_w_per_m_k": 0.846, "along_x_y_and_z_at_300_k_w_per_m_k": [0.857, 0.803, 0.876], "by_temperature_w_per_m_k": {"100 K": 0.48, "150 K": 0.626, "200 K": 0.727, "250 K": 0.797, "300 K": 0.846, "400 K": 0.904, "500 K": 0.936, "600 K": 0.955}, "notes_on_the_results": {"cautions": ["In this cell, some interpolated modes away from Γ are imaginary, and are left out."]}}, "dielectric_response": {"method": "Perturbation theory in r²SCAN+rVV10 by our DFT code, on a shifted 2×2×2 mesh, with the ions' part from the harmonic modes at Γ. One soft mode can dominate that part in a cell.", "known_error": "These weren't themselves checked against measurements. In 356 oxide cells both constants were a median 2% above those of a method in VASP, whose static constant erred by about 25% against measured oxides. That one was 1.6 to 1.8 times too high for five of nine films with much La or Zr, and only 0.4 to 0.6 of the four highest measured constants, those of Nb₂O₅, SrTa₂O₆, LaLuO₃ and a bismuth borate.", "electronic_dielectric_constant": 4.41, "static_dielectric_constant": 17.0, "mean_born_charges_e": {"In": 3.3, "O": -2.13, "Sn": 4.07, "Zn": 2.13}}, "notes_on_the_results": {"remarks": ["2 of the 6 melts showed Bragg peaks at first, and ended amorphous only when cooled again, faster."]}, "run_times": ["r²SCAN+rVV10 relaxation, perturbation theory with a field and Allen–Feldman sums in our DFT code (99 atoms): 647 s on 16 vCPUs (AMD EPYC)."]}